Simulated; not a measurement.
{"formula": "KCuAu2S2", "space_group": "C2/m", "property": "refractive index and optical absorption", "method": {"name": "r²SCAN+rVV10 by independent particles, moved to HSE06's gap, without excitons, local fields, phonons or spin–orbit coupling", "program": "dft", "known_error": "In our tests on 54 crystals with direct gaps over 1.2 eV, it missed the refractive index measured below the gap by 3% on average, while Abbe numbers were about a quarter too high, and absorption near the edge was often only half the measured."}, "notes": ["If p, d or f levels of Au form a band edge, spin–orbit coupling mixes them, which can shrink the spread between polarisations.", "The onsets share the error of HSE06's gap. In our tests on 80 compounds of Cu or Ag, HSE06 missed the measured gap by 0.35 eV on average, and was usually too narrow.", "The remaining notes are on the crystal's structure and ground state.", "r²SCAN+rVV10 puts Cu's and Ag's filled d levels too high, so such a compound's gap is typically 0.6 to 1.1 eV too narrow, and can close.", "With spin–orbit coupling a gap in r²SCAN+rVV10 is usually too narrow, so it needn't be nearer the real one than the gap without."], "caution": "Some of these results are doubtful; see the notes after them.", "structure": {"cell": {"a": 9.182, "b": 6.039, "c": 5.219, "beta": 90.76}, "sites": [["K", "2a", 0, 0, 0], ["Cu", "2d", 0, 0.5, 0.5], ["Au", "4f", 0.25, 0.25, 0.5], ["S", "4i", 0.3377, 0, 0.1942]], "relaxed_in": "r²SCAN+rVV10", "starting_structure": "a guess, made by putting other elements into another crystal's structure, and relaxing or resizing it with learned potentials"}, "values": {"refractive_index_at_long_wavelengths": 2.5, "electronic_permittivity": 6.27, "refractive_index_at_589_nm": 2.79, "refractive_index_at_589_nm_by_polarisation": {"at 11° from c": 2.44, "at 10° from a": 2.9, "along b": 2.99}, "birefringence_at_long_wavelengths": 0.353, "birefringence_at_589_nm": 0.552, "abbe_number": null, "onset_of_direct_absorption_at_1_per_μm_eV": 2.43, "onset_above_band_gap_eV": 0.6, "onset_of_direct_absorption_at_10_per_μm_eV": 2.88, "direct_absorption_at_589_nm_per_μm": 0, "efficiency_of_an_ideal_solar_cell_0.5_μm_thick_by_direct_absorption_percent": 9.6}, "ground_state": {"method": "r²SCAN+rVV10", "program": "dft", "energy_above_hull_meV_per_atom": 34, "magnetic_order": "none"}, "notes_on_the_results": {"notes": ["Every transition is moved up by 0.73 eV, which makes the least direct gap 2.42 eV, as in HSE06. The band gap in HSE06 is 1.83 eV, and without phonons nothing is absorbed between the two.", "The transition across r²SCAN+rVV10's least direct gap, at Γ, is allowed: its Kane energy 2|p|²/m is 1.49 eV, as a mean over polarisations.", "Some polarisation reaches 1 per μm at 2.42 eV, and at 2.95 eV all of them do, a spread of 0.53 eV. The first polarisation lies at 10° from a and the last nearly perpendicular to the ab plane, 83° apart.", "Up to 9 eV, the mean ε₂, smoothed by 0.1 eV, has peaks of 9.2 at 3.5 eV and 7.0 at 5.7 eV.", "The mean index rises by 0.3718 from 656 to 486 nm, for an Abbe number of 4.8, which doesn't count, since the crystal absorbs at or near those wavelengths.", "Sunlight (AM1.5G) offers 18.8 mA/cm² above the band gap of 1.83 eV, of which a film 500 nm thick on a mirror, with no reflection at its front, absorbs 6.9 by direct transitions. With only the radiative loss of a perfect absorber with that gap, a film's efficiency would be 9.6%. With so indirect a gap a real film also absorbs with a phonon's help, as silicon does, and could be far more efficient.", "Spin–orbit coupling, which is left out, narrows the least direct gap by 0.14 eV, and may move the onsets by as much."]}, "run_times": {"this_property": ["HSE06 single point with band energies (6 atoms, 5×5×5 k-mesh, bands at 4 k-points): 25 s on 16 vCPUs (Intel Xeon).", "r²SCAN+rVV10 single point with independent-particle optics (6 atoms, 135 k-points, 67 bands, k·p interpolation between the k-points): 49 s on 4 vCPUs (Intel Xeon).", "r²SCAN+rVV10 single point with independent-particle optics (6 atoms, 135 k-points, 1 k-point for the optics, 11 empty bands): 24 s on 4 vCPUs (Intel Xeon).", "Together these used 12 vCPU-minutes."]}}